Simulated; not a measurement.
{"formula": "CaPbGeO5", "space_group": "C2/c", "property": "refractive index and optical absorption", "method": {"name": "r²SCAN by independent particles, moved to HSE06's gap, without excitons, local fields, phonons or spin–orbit coupling", "program": "dft", "known_error": "In our tests on 54 crystals with direct gaps over 1.2 eV, it missed the refractive index measured below the gap by 3% on average, while Abbe numbers were about a quarter too high, and absorption near the edge was often only half the measured."}, "notes": ["If p, d or f levels of Pb form a band edge, spin–orbit coupling mixes them, which can brighten a weak or forbidden transition, though not one that parity forbids, and can shrink the spread between polarisations.", "The onsets share the error of HSE06's gap. In our tests on 31 oxides and halides of Zn, Cd, Ga, In, Ge, Sn or Sb, HSE06's gap was nearly always narrower than the measured one, by 0.55 eV on average.", "The remaining notes are on the crystal's structure and ground state.", "The gap in r²SCAN is typically 20 to 30% too narrow, by our tests."], "structure": {"cell": {"a": 6.892, "b": 9.325, "c": 7.376, "beta": 112.95}, "sites": [["Ca", "4e", 0, 0.3401, 0.25], ["Pb", "4a", 0, 0, 0], ["Ge", "4e", 0, 0.6804, 0.25], ["O", "4e", 0, 0.0977, 0.25], ["O", "8f", 0.1241, 0.2127, 0.63], ["O", "8f", 0.168, 0.4401, 0.9258]], "relaxed_in": "r²SCAN", "starting_structure": "a calculated one from the Alexandria database"}, "values": {"refractive_index_at_long_wavelengths": 1.95, "electronic_permittivity": 3.79, "refractive_index_at_589_nm": 2.01, "refractive_index_at_589_nm_by_polarisation": {"nearly perpendicular to the bc plane": 1.98, "along b": 2.01, "at 5° from c": 2.02}, "birefringence_at_long_wavelengths": 0.042, "birefringence_at_589_nm": 0.044, "abbe_number": 21, "onset_of_direct_absorption_at_1_per_μm_eV": 3.5, "onset_above_band_gap_eV": 0.55, "onset_of_direct_absorption_at_10_per_μm_eV": 4.04, "direct_absorption_at_589_nm_per_μm": 0, "efficiency_of_an_ideal_solar_cell_0.5_μm_thick_by_direct_absorption_percent": 1.1}, "ground_state": {"method": "r²SCAN", "program": "dft", "energy_above_hull_meV_per_atom": 3, "magnetic_order": "none"}, "notes_on_the_results": {"notes": ["Every transition is moved up by 1.03 eV, which makes the least direct gap 3.17 eV, as in HSE06. The band gap in HSE06 is 2.95 eV, and without phonons nothing is absorbed between the two.", "The transition across r²SCAN's least direct gap, at Γ, is forbidden or nearly so: its Kane energy 2|p|²/m is under 0.01 eV. The first transition at that point whose mean Kane energy is 1 eV or more lies 0.29 eV higher.", "Direct absorption that is under 1 per μm, but can still matter in a thick piece, begins at the least direct gap of 3.17 eV.", "Some polarisation reaches 1 per μm at 3.46 eV, and at 3.80 eV all of them do, a spread of 0.34 eV. The first polarisation lies at 42° from a and the last along b, 90° apart.", "Up to 10 eV, the mean ε₂, smoothed by 0.1 eV, has peaks of 2.4 at 5.6 eV, 3.9 at 7.9 eV and 3.6 at 9.1 eV.", "Sunlight (AM1.5G) offers 2.1 mA/cm² above the band gap of 2.95 eV, of which a film 500 nm thick on a mirror, with no reflection at its front, absorbs 0.4 by direct transitions. With only the radiative loss of a perfect absorber with that gap, a film's efficiency would be 1.1%."]}, "run_times": {"this_property": ["HSE06 single point with band energies (16 atoms, 45 k-points, bands at 5 k-points): 23 s on 16 vCPUs (Intel Xeon).", "r²SCAN single point with independent-particle optics (16 atoms, 84 k-points, 126 bands, k·p interpolation between the k-points): 36 s on 4 vCPUs (AMD EPYC).", "r²SCAN single point with independent-particle optics (16 atoms, 84 k-points, 1 k-point for the optics, 34 empty bands): 13 s on 4 vCPUs (AMD EPYC).", "Together these used 9.4 vCPU-minutes."]}}